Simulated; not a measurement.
{"formula": "BaPt(SO4)2", "space_group": "C2/m", "property": "Seebeck coefficient against doping and temperature", "of": {"carriers": "electrons"}, "method": {"name": "Boltzmann equation at a constant relaxation time, on HSE06's bands with spin–orbit coupling, as our own script fitted them to its levels and r²SCAN's", "program": "The DFT code and BoltzTraP2 26.3.1", "known_error": "In our only tests with gaps over 1 eV in r²SCAN, on three oxides and TiCoSb, whose gaps reach 2.2 eV, it fell short of all 14 measured coefficients, typically by a third."}, "notes": ["BoltzTraP2 interpolated the bands from 197 k-points that symmetry leaves distinct, and misses further points near the edges by about 1 meV.", "Each mass is that of one parabolic band with as many electrons and the same conductivity or Seebeck coefficient.", "While one sign of carrier conducts, the coefficient depends on how the relaxation time changes with energy, and not on its length. The second set of values has scattering in proportion to the density of states, which in doped crystals missed measurements by more, nearly always falling short, and sometimes had the wrong sign.", "The highest power factor is sought among the dopings of 10¹⁷ to 10²¹ per cm³ that give the coefficient the carriers' own sign, and leave the Fermi level within 0.5 eV of the gap.", "Doping only moves the Fermi level in the static crystal's bands, which is crude at 10²¹ per cm³. Phonon drag and polarons are left out, and whether the crystal can be so doped or so heated isn't calculated.", "The remaining notes are on the crystal's structure and ground state.", "In our tests on compounds of Rh, Ir, Pd, Pt or Au with oxygen or a halogen, the gap in r²SCAN was typically 30 to 50% narrower than HSE06's, which may itself be too wide."], "caution": "Some of these results are doubtful; see the notes after them.", "values": {"net_doping_per_cm3": [1e+18, 1e+19, 1e+20, 1e+21], "seebeck_coefficient_microvolt_per_K": {"300 K": [-730, -532, -332, -122], "600 K": [-759, -561, -361, -154], "900 K": [-775, -577, -378, -172]}, "seebeck_coefficient_with_scattering_by_density_of_states_microvolt_per_K": {"300 K": [-770, -572, -372, -159], "600 K": [-798, -599, -400, -190], "900 K": [-810, -612, -412, -204]}, "seebeck_coefficient_by_axis_microvolt_per_K": {"best conducting": {"300 K": [-730, -532, -332, -122], "600 K": [-759, -561, -362, -154], "900 K": [-775, -577, -378, -172]}, "second": {"300 K": [-687, -488, -290, -90], "600 K": [-728, -530, -331, -128], "900 K": [-749, -550, -351, -147]}, "third": {"300 K": [-646, -447, -246, -24], "600 K": [-677, -478, -278, -63], "900 K": [-705, -507, -308, -108]}}, "conductivity_over_relaxation_time_1e18_per_ohm_m_s": {"300 K": [0.012, 0.12, 1.2, 12], "600 K": [0.012, 0.12, 1.2, 11], "900 K": [0.011, 0.11, 1.1, 11]}, "conductivity_over_relaxation_time_by_axis_1e18_per_ohm_m_s": {"best conducting": {"300 K": [0.035, 0.35, 3.5, 35], "600 K": [0.035, 0.35, 3.5, 34], "900 K": [0.034, 0.34, 3.4, 33]}, "second": {"300 K": [0.00016, 0.0016, 0.015, 0.11], "600 K": [0.00011, 0.0011, 0.011, 0.096], "900 K": [9.6e-05, 0.00096, 0.0095, 0.086]}, "third": {"300 K": [2.2e-05, 0.00022, 0.002, 0.01], "600 K": [1.1e-05, 0.00011, 0.001, 0.0065], "900 K": [7.3e-06, 7.3e-05, 0.00071, 0.005]}}, "fermi_level_above_the_conduction_band_bottom_eV": {"300 K": [-0.17, -0.12, -0.05, 0.03], "600 K": [-0.37, -0.25, -0.13, 0.01], "900 K": [-0.58, -0.4, -0.22, -0.01]}, "conductivity_mass_in_electron_masses": {"300 K": [2.4, 2.4, 2.4, 2.4], "600 K": [2.4, 2.4, 2.4, 2.5], "900 K": [2.5, 2.5, 2.5, 2.5]}, "seebeck_mass_in_electron_masses": {"300 K": [6.2, 6.2, 6.1, 4.6], "600 K": [3.9, 3.9, 3.8, 3.2], "900 K": [3.0, 3.0, 2.9, 2.5]}, "highest_power_factor_over_relaxation_time_1e10_W_per_m_K2_s": {"300 K": 21, "600 K": 28, "900 K": 33}, "doping_at_that_power_factor_per_cm3": {"300 K": 5e+20, "600 K": 7e+20, "900 K": 8e+20}, "seebeck_coefficient_at_that_power_factor_microvolt_per_K": {"300 K": -188, "600 K": -190, "900 K": -190}, "gap_of_these_bands_eV": 3.75}, "structure": {"cell": {"a": 10.57, "b": 5.048, "c": 8.212, "beta": 119.53}, "sites": [["Ba", "2a", 0, 0, 0], ["Pt", "2c", 0, 0, 0.5], ["S", "4i", 0.406, 0, 0.23], ["O", "4i", 0.2853, 0, 0.2657], ["O", "4i", 0.3672, 0, 0.032], ["O", "8j", 0.0027, 0.2592, 0.3145]], "relaxed_in": "r²SCAN", "starting_structure": "a calculated one from the Alexandria database"}, "ground_state": {"method": "r²SCAN", "program": "dft", "energy_above_hull_meV_per_atom": 30, "magnetic_order": "none"}, "notes_on_the_results": {"notes": ["The bands are r²SCAN's, corrected by a fit to HSE06's own levels at 49 k-points. Near the edges the fit misses a point that is left out of it by about 3 meV, on average.", "The bands have a gap of 3.75 eV, against a gap of 2.22 eV in r²SCAN with spin–orbit coupling.", "Within 0.3 eV of their bottom, the conduction bands have minima at the zone-boundary point k = (0.5, 0.5, 0) (one valley). Here k is in the reciprocal axes of the conventional cell. Valleys with a barrier of under 15 meV between them count as one.", "The values without an axis are for grains of all orientations side by side. In so low a symmetry the axes are the conductivity's principal ones, which are found anew at each doping and temperature. It can conduct under 5% as well along the second and along the third as it does at best, so the coefficient there is of little use."]}, "run_times": {"this_property": ["r²SCAN+SOC single point with band energies, 3 runs (12 atoms, 60 k-points): from 10 s (bands at 11 k-points) to 35 s (bands at 163 k-points) on 16 vCPUs (AMD EPYC), summing to 65 s.", "Gaussian-process model of a hybrid's correction to the bands, 3 runs: 1 to 2 s each on 4 vCPUs (Intel Xeon), summing to 4 s.", "HSE06+SOC single point with band energies, 2 runs (12 atoms, 24 k-points, light settings): 39 s (bands at 17 k-points) and 60 s (bands at 21 k-points) on 16 vCPUs (AMD EPYC).", "BoltzTraP2, band interpolation and Boltzmann transport (12 atoms, 4 bands, 197 irreducible k-points): 3 s on 4 vCPUs (Intel Xeon).", "BoltzTraP2, band interpolation and search for valleys (12 atoms, 4 bands, 197 irreducible k-points): 2 s on 4 vCPUs (Intel Xeon).", "Together these used 44 vCPU-minutes."]}}